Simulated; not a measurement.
{"formula": "Cs2AgF6", "space_group": "I4/mmm", "property": "band gap", "method": {"name": "HSE06, without phonons or spin–orbit coupling", "program": "dft", "known_error": "We have no test on such magnets, and in our tests on 44 magnetic insulators of 3d metals HSE06 missed the measured gap by 0.7 eV on average."}, "notes": ["Whether the gap is direct is judged in the zone of the magnetic cell, which is twice as large as the crystal's primitive cell and folds its bands.", "The remaining notes are on the crystal's structure and ground state.", "r²SCAN can choose the wrong magnetic order, or give one to a crystal that really has none."], "caution": "The crystal's structure or ground state is in some doubt; see the notes after the results.", "values": {"band_gap_eV": 2.16, "gap_type": "direct", "least_direct_gap_eV": 2.16, "sizes_of_the_largest_moments_within_atomic_spheres_μB": {"Ag": 0.37, "F": 0.24}}, "structure": {"cell": {"a": 6.25, "c": 9.512}, "sites": [["Cs", "4d", 0, 0.5, 0.25], ["Ag", "2a", 0, 0, 0], ["F", "4e", 0, 0, 0.2205], ["F", "8h", 0.218, 0.218, 0]], "relaxed_in": "r²SCAN", "starting_structure": "a calculated one from the Materials Project"}, "ground_state": {"method": "r²SCAN", "program": "dft", "energy_above_hull_meV_per_atom": 0, "band_gap_eV": 0.66, "magnetic_order": "antiferromagnetic", "kind_of_order_is_decided_in_this_method": false}, "notes_on_the_results": {"notes": ["The remaining notes are on the crystal's structure and ground state.", "The starting structure has space group Fm-3m with 9 atoms in the primitive cell.", "The magnetic order is undecided, since the lowest states are too close to rank with confidence.", "Against the structure on which the magnetic orders were first compared, the change to the lowest one's structure strains the crystal by up to 5.2%.", "The search for the ground state also went on from the structure and moments of another calculation of this crystal, which had ended lower than its usual starts, and whose times aren't counted here. That calculation began from its own structure, in space group I4/mmm, which may have been a measured one."]}, "run_times": {"this_property": ["HSE06 single point (18 atoms, 32 k-points, spin-polarised): 30 s on 16 vCPUs (Intel Xeon).", "PBEsol+U single point (18 atoms, 8 k-points, spin-polarised): 9 s on 4 vCPUs (Intel Xeon).", "PBEsol+U single point (18 atoms, 8 k-points, spin-polarised): 4 s on 16 vCPUs (Intel Xeon).", "PBEsol+U search for the lowest filling of the orbitals (18 atoms, 8 k-points, spin-polarised, light settings): 18 s on 4 vCPUs (Intel Xeon).", "HSE06 single point (18 atoms, 32 k-points, spin-polarised): 6.8 min on 32 vCPUs (Intel Xeon).", "Together these used 3.8 vCPU-hours."]}}